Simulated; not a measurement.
{"formula": "BiMgIrO6", "space_group": "P-31c", "property": "magnetic ground state among collinear orders", "method": {"name": "r²SCAN", "program": "dft", "known_error": "On insulators without a U in our tests, it told rightly whether a magnet has a net moment or is an antiferromagnet in 124 of 135, missed measured ordered moments by 0.4 μB on average, and gave an order to 9 of 22 that really have none. Its competing phases and elements may have used one too. Put on one zero, their energies agreed within 0.13 meV per atom in nine of ten, but about one magnetic run in fifty ended in another state."}, "notes": ["The moments are spins alone, and a site's is that within a sphere whose radius is about 0.4 of its atom's shortest bond. That holds only a third to three quarters of a 4d or 5d ion's spin.", "The values with spin–orbit coupling rest on a further run, with no atom moved and the spins started along c. All the others leave it out.", "The ground state's two gaps alone don't show whether spin–orbit coupling has inverted the bands.", "With spin–orbit coupling a gap in r²SCAN is usually too narrow, unless the bands are inverted, so it needn't be nearer the real one than the gap without.", "The magnetic orders were compared without spin–orbit coupling, which is strong on Ir, and can change which is lowest."], "caution": "Some of these results are doubtful; see the notes after them.", "structure": {"cell": {"a": 5.364, "c": 8.656}, "sites": [["Bi", "2c", "1/3", "2/3", 0.25], ["Mg", "2b", 0, 0, 0], ["Ir", "2d", "2/3", "1/3", 0.25], ["O", "12i", 0.0348, 0.3609, 0.6282]], "relaxed_in": "r²SCAN", "starting_structure": "a calculated one from the Alexandria database"}, "values": {"magnetic_order": "antiferromagnetic", "kind_of_order_is_decided_in_this_method": true, "net_moment_μB_per_formula_unit": 0.0, "site_moments_μB": {"Ir": [0.82, -0.82], "O": [0.11, -0.11]}, "with_spin_orbit": {"sizes_of_spin_moments_μB": {"Ir": 0.73}}, "without_it_on_the_same_k_points": {"sizes_of_spin_moments_μB": {"Ir": 0.82}}, "list_of_orders": [{"order": "the ground state's order (spins opposed in all of the Ir–Ir pairs at 5.32 Å and none at 5.36 Å)", "energy_meV_per_magnetic_atom": -18.7}, {"order": "spins opposed in half of the Ir–Ir pairs at 5.32 Å and none at 5.36 Å", "energy_meV_per_magnetic_atom": -9.8}, {"order": "parallel spins", "energy_meV_per_magnetic_atom": 0}, {"order": "spins opposed in 2/3 of the Ir–Ir pairs at 5.32 Å and 2/3 at 5.36 Å (0.6 μB on Ir)", "energy_meV_per_magnetic_atom": 102}]}, "ground_state": {"method": "r²SCAN", "program": "dft", "energy_above_hull_meV_per_atom": 67}, "notes_on_the_results": {"notes": ["By their coarse meshes of k-points, the list's energies can be several meV off.", "Spins are opposed in all of the Ir–Ir pairs at 5.32 Å and in none at 5.36 Å. The spins form alternating (001) layers, 4.3 Å apart.", "This is the lowest state found from seven collinear starts. The list's distances and energies, per Ir, are from rougher runs with fewer k-points, on the structure relaxed from parallel spins. With the full k-points, and relaxed only where that promised a gain, this state lies 18.7 meV per Ir below parallel spins. Relaxing this order promised next to no gain, so its structure is the one to which the parallel start relaxed. The list leaves out further states, from +103 up. In the list, the state at +102 is a metal.", "Without a U, the gap in r²SCAN of a compound with moments on an open d shell can be several times too narrow."]}}